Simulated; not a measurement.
{"property": "XPS core-level shifts at a defect", "host": "cubic BN", "formula": "BN", "space_group": "F-43m", "defect": "Fe on a site of B", "symbol": "Fe_B(+1)", "charge": 1, "series": ["Core-level shifts of the host's atoms around a guest on a site of B in cubic BN"], "method": "Every value is calculated by DFT, and not measured, in the plane-wave PAW program VASP 6.6.1. The cell has 216 sites, on a lattice from r²SCAN in our DFT code, with one mean-value k-point, a cutoff of 410 eV and the PAW files B_GW, Fe and N. The start is the lowest state of this charge in an earlier search of many sites, shapes and spins, in r²SCAN and HSE06. Its relaxation is in the meta-GGA r²SCAN, as a closed shell. That state's bonds, charges and core levels are used to choose at most three atoms, within 5.5 Å of the defect. On that structure, r²SCAN, the screened hybrid HSE06 and the GGA PBEsol give each one's binding energy as the difference of two total energies (ΔSCF), without and with a whole core hole. Its electron leaves the cell, the valence electrons relax, and the atoms and the other core electrons are held. The hole has no spin, and there is no spin–orbit coupling. Such an energy holds a constant of the PAW file, so only its shift is given, from a reference in the same supercell. Our own code aligns each cell with the perfect one by its far atoms' core levels, and takes out the potential of a charged defect's images, as Kumagai and Oba's point charges (Phys. Rev. B 89, 195205) in the crystal's calculated static permittivity. Bader charges are from critic2, with the smooth valence density summed in the whole density's basins, so they can differ from all-electron ones. The warm-ups start from neutral atoms' density, which in a charged cell draws a harmless warning from VASP's mixer (BRMIX).", "definitions": "A positive shift is to a higher binding energy. It's that between two peaks of one sample, with one Fermi level, in the limit of few defects. A defect that moves the Fermi level also moves all the peaks together, which isn't counted. A charged defect's own potential is counted, with no screening by free carriers or by a nearby defect of the other sign. The initial-state part is from the Kohn–Sham core level in the ground state, and the screening part is the rest, which is negative where the electrons screen the hole better than at the reference. The final state is the one that an SCF with a closed shell reached, and there are no satellites, widths or intensities. Few atoms lie beside a dilute defect, so a shift doesn't show that its peak could be seen. A small v is a vacancy.", "lab_check": "This method missed its lab check, whose mark was a mean miss of 25%. On 36 shifts of a host's atom with one or two known bonds changed, r²SCAN's mean miss was 0.63 eV, or 56% of the measured shifts' mean size (59% in HSE06 and 52% in PBEsol). Of the 34 that were measured at 0.3 eV or more, it gave 33 the right sign and 1 almost no shift, but it gave the smaller shift of Si–H in silicon the wrong sign. All are lines of O, C, Si, Ge or As, so no metal's line was checked, and none was measured at a lone defect in a bulk crystal. They are of the same bond at a surface, at an interface or in a film, where its strain, screening and charge differ. Our shift was too large in 13 of the 14 where our defect was charged (mostly O–H), and too small in 15 of the 22 where it was neutral. On 6 shifts between two forms of a guest, mostly in heavily doped or implanted samples, r²SCAN's mean miss was 2.55 eV (89%), with every sign right. Most of that miss is from two shifts in SiO₂ between forms of opposite charge, which it made about 2.5 times too large.", "known_error": "In our tests in r²SCAN, a cell about twice as large moved 35 shifts at 16 charged defects by a mean 0.02 eV (1.5% of their mean size) and at most 0.08, and 12 shifts at 6 neutral ones by a mean 0.04 eV (6%) and at most 0.15, at a deep defect in silicon. A cutoff of 600 eV with harder PAW files for the light elements moved 20 shifts by a mean 0.01 eV (0.7%). Like atoms' core levels in the perfect cells differ by up to 0.04 eV, and mostly by under 0.01, so a shift of under 0.1 eV means little. Searching 47 defects again, with three times the random moves, found a state that was over 0.1 eV lower at 5 of their 154 stable charges (3%), all in oxides.", "notes": ["Fe's own line isn't given, as this defect is the reference for Fe's other forms in this crystal.", "In our test on one pair of gas molecules, the frozen core of this PAW file for B made the B 1s shift 7% larger than all-electron ΔSCF's in PySCF."], "lines": [{"line": "N 1s", "atom": "N2", "which": "the N whose bonds the defect changes most, or one of several such, which is on or near a site of its own, 1.7 Å from the nearest part of the defect", "neighbours_in_r²SCAN": "3 B at 1.56 Å and 1 Fe at 1.74 Å", "Bader_charge_in_r²SCAN_e": -1.82, "against": "the line of N in the perfect crystal", "shift_eV": {"r²SCAN": 0.67, "HSE06": 0.73, "PBEsol": 0.67}, "agreement_between_methods": "The three methods agree on the sign. They span 0.06 eV, or 9% of their mean size.", "parts_in_r²SCAN_eV": {"initial_state": 1.26, "screening": -0.59}, "alignment_and_images_included_in_r²SCAN_eV": 0.54, "reference_sites_in_r²SCAN": [{"neighbours": "4 B at 1.56 Å", "Bader_charge_e": -2.19}]}, {"line": "B 1s", "atom": "B6", "which": "of the B at and around the defect, the one with the largest initial-state shift, which is on or near a site of its own, 2.6 Å from the nearest part of the defect", "neighbours_in_r²SCAN": "4 N at 1.54 to 1.57 Å", "Bader_charge_in_r²SCAN_e": 2.19, "against": "the line of B in the perfect crystal", "shift_eV": {"r²SCAN": 0.65, "HSE06": 0.7, "PBEsol": 0.63}, "agreement_between_methods": "The three methods agree on the sign. They span 0.07 eV, or 11% of their mean size.", "parts_in_r²SCAN_eV": {"initial_state": 0.73, "screening": -0.08}, "alignment_and_images_included_in_r²SCAN_eV": 0.53, "reference_sites_in_r²SCAN": [{"neighbours": "4 N at 1.56 Å", "Bader_charge_e": 2.19}]}], "structure_in_r²SCAN": {"shape": "One Fe lies on a 4-fold site of B, with 4 N at 1.74 Å.", "largest_force_eV_per_Å": 0.01, "nearest_and_most_shifted_atoms": {"columns": "atom, x, y and z (Å from the defect's middle), Bader charge (e), and initial-state shift (eV; B 1s and N 1s) from its own site in the perfect crystal, or for one of the defect's own atoms from its reference", "rows": ["Fe1 0.000 0.000 0.000 +1.19 –", "N2 1.004 -1.009 -1.004 -1.82 +1.26", "N3 1.004 1.005 1.009 -1.82 +1.26", "N4 -1.009 1.005 -1.004 -1.82 +1.26", "N5 -1.007 -1.007 1.007 -1.82 +1.24", "B6 1.843 1.843 0.001 +2.19 +0.73", "B7 1.843 0.000 -1.842 +2.19 +0.73", "B8 -0.001 1.843 -1.842 +2.19 +0.73", "B9 1.842 -1.846 0.004 +2.19 +0.73", "B10 -0.004 -1.846 -1.842 +2.19 +0.73", "B11 -1.846 -0.004 -1.842 +2.19 +0.73", "B12 1.842 -0.004 1.846 +2.19 +0.73", "B13 -1.846 1.842 0.004 +2.19 +0.73", "B14 -0.004 1.842 1.846 +2.19 +0.73", "B15 -0.001 -1.846 1.846 +2.19 +0.72", "B16 -1.846 -1.846 0.001 +2.19 +0.72"]}, "primitive_cell_Å": ["1.8049 -1.8049 0.0000", "-1.8049 0.0000 -1.8049", "1.8049 1.8049 0.0000"], "supercell_matrix": [[-3, 0, 3], [-3, 0, -3], [-3, -6, -3]], "nearest_image_Å": 10.8}, "run_times": ["r²SCAN relaxation in VASP, with core levels and a triplet's single point (216 atoms): 566 s on 16 vCPUs (AMD EPYC).", "r²SCAN relaxation of the perfect cell in VASP, with core levels (216 atoms): 154 s on 16 vCPUs (AMD EPYC).", "r²SCAN single point in VASP, and its Bader charges in critic2, 2 runs (216 atoms): 168 to 199 s each on 16 vCPUs (AMD EPYC, Intel Xeon).", "r²SCAN single points without a core hole and with each, in VASP, from a semilocal warm-up, 3 runs (216 atoms): 161 to 410 s each on 16 vCPUs (AMD EPYC, Intel Xeon).", "HSE06 single point without a core hole, in VASP, from a semilocal warm-up, 2 runs (216 atoms): 555 to 566 s each on 16 vCPUs (Intel Xeon).", "HSE06 single point with a core hole, in VASP, from a semilocal warm-up, 4 runs (216 atoms): 319 to 674 s each on 16 vCPUs (AMD EPYC, Intel Xeon).", "PBEsol single points without a core hole and with each, in VASP, from a semilocal warm-up, 3 runs (216 atoms): 101 to 193 s each on 16 vCPUs (AMD EPYC, Intel Xeon).", "PBEsol single point without a core hole, in VASP, from a semilocal warm-up (216 atoms): 150 s on 16 vCPUs (AMD EPYC)."]}